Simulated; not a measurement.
{"formula": "Mo5SiP2", "space_group": "Immm", "property": "Bader charges", "method": {"name": "r²SCAN, with Bader's analysis of the density", "program": "our DFT code", "known_error": "In our tests on over 100 crystals, our DFT code's and VASP's mean charges of an element differed by 0.01 e in the median, and by about 0.3 e at most, in perchlorates, where our DFT code's match a calculation with all the electrons."}, "notes": ["Sites are numbered by element in the order of the structure's list, and are given only where an element's atoms differ by 0.05 e or more.", "A Bader charge is not an oxidation state: in a salt it's usually smaller, and in an alloy it also counts how the atoms share the space.", "Our own script averages the atoms' charges, and gives any maximum of the density on a bond between two like atoms of a non-metal or metalloid to those atoms.", "Electrons between the atoms, as in an electride, count as an atom's unless the density has a maximum there."], "structure": {"cell": {"a": 3.171, "b": 6.295, "c": 11.756}, "sites": [["Mo", "2a", 0, 0, 0], ["Mo", "8l", 0, 0.2448, 0.3674], ["Si", "2d", 0.5, 0, 0.5], ["P", "4i", 0, 0, 0.2135]], "relaxed_in": "r²SCAN", "starting_structure": "a calculated one from the Alexandria database"}, "values": {"mean_charges_e": {"Mo": 0.49, "Si": -0.44, "P": -1.01}, "charges_of_unlike_sites_e": {"Mo1": 0.38, "Mo2": 0.52}, "mean_basin_volumes_Å3": {"Mo": 14.4, "Si": 15.9, "P": 14.8}}, "ground_state": {"method": "r²SCAN", "program": "our DFT code", "energy_above_hull_meV_per_atom": 117, "magnetic_order": "none"}, "run_times": {"this_property": ["Our DFT code, r²SCAN single point with Bader charges (8 atoms, 960 k-points): 19 s on 4 vCPUs (AMD EPYC)."]}}